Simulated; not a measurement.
{"material": "amorphous Y₁O₁.₀₉N₀.₂₇ on Si", "family": "amorphous insulators on silicon, germanium and other cubic channels", "design": {"channel": "Si", "host": "Y", "guest": null, "share": 0.2, "nitrogen": 0.2}, "what": "one periodic stack of amorphous Y₁O₁.₀₉N₀.₂₇ and Si(001), with two interfaces", "formula": "Y48N16O64Si88", "method": "A stack is periodic, with two abrupt interfaces on Si(001), and has no native oxide, interlayer or hydrogen. No fixed charge is added. The insulator has just enough extra anions to take the electrons of the faces' cut bonds. The insulator was melted and quenched between the faces by the learned potential PET-MAD, with every mass set to 25 u, under restraints that keep the channel whole, its back bonds free of anions, the anions apart and the film unpolarised. Then r²SCAN relaxed it for up to about eight steps at one k-point, with the channel's inner planes held, and lined up the two sides by the potentials at their atoms. The insulator's edges are medians over 5 cells of the glass alone, which PET-MAD quenched and r²SCAN relaxed. They are from PBE0 with 1/ε∞ of exact exchange, in one snapshot of PET-MAD's zero-point and 300 K vibrations. The channel's edges are HSE06's at r²SCAN's lattice, with the valence edge raised as spin–orbit coupling raises r²SCAN's. The code is our DFT code, but for the channel's lattice and spin–orbit shift and the glass's ε∞, which are VASP's. VASP is version 6.6.1, in our patched build r9 for the channel, and its unpatched build for the permittivity. Stacks and cells of the glass are tested by their structures, with limits of our own, and those that fail are left out of the means. A stack fails if no chain of bonds leads through its insulator, if it holds a molecule of N₂, or if it partly crystallised. A cell of the glass fails for either of the last two reasons, and also counts as partly crystallised if neighbouring cations' bond-order vectors q₆ overlap by over 0.5 on average. One with a bond between two anions is also run in r²SCAN on 2×2×2 k-points, and fails unless it has a gap of at least 0.5 eV there. Any that fail several tests are counted under only one. The method's own check against measurements was made without these tests. In 1 of the 8 stacks that count, the potential bends inside the channel as if that had lost electrons to the film.", "check_against_measurements": {"summary": "This method failed its check, against internal photoemission from one group on 12 channels and photoemission from seven groups on silicon. Between channels, a change in the insulator's conduction edge over the channel's valence edge was 0.68 eV off (root mean square), where 0.5 was allowed and predicting no change gives 0.70. A change of insulator was 0.69 eV off for electrons, against 0.64, and 0.87 for holes, against 0.92. Without silica, both were about twice as far off as predicting no change. Against internal photoemission, the conduction edges of insulators other than silica lay 0.5 eV too low on silicon, on average, and 0.5 eV too high on germanium. Barriers for holes were 0.7 eV too high on average, and Al₂O₃'s and HfO₂'s on silicon 0.9 to 2.3 eV too high. Nine of the alloy channels weren't compared, SiGe among them. The channel's gap, which the barrier for electrons subtracts, is unchecked, as are the density, the permittivity and the bonds.", "properties": {}}, "caveats": ["The potential feels no long-range field, and it sets where the ions near the interface end up, and so the interface's dipole. Melting eight pairs again in r²SCAN moved their mean barriers by up to 0.7 eV, and the standard errors leave that out.", "A stack has a gap if r²SCAN gives it over 0.3 eV at its one k-point. The others are averaged in, and the mean is unsound if they are the majority.", "By our own rule, a cell is partly crystallised if its cations' strongest Bragg peak is over half a perfect crystal's. Glassy ones have 0.15 to 0.4 of it, and some lie between.", "The hybrid's gaps of these glasses can miss those of real films by about 2 eV either way. Silica's is 9.9 eV against a measured 8.9 (Afanas'ev and Stesmans, 2000)."], "against_photoemission": "This very pair wasn't compared. In the check's Y₂O₃ on Si, the insulator's conduction edge over the channel's valence edge is 0.13 eV below the median of 2 series of measurements (whose values span 0.4 eV), and the barrier for holes is 0.14 eV below the median of 2 series of measurements (whose values span 0.8 eV). Nitrogen moves the valence edge, and this design may miss by another amount.", "this_stack": {"electron_barrier_ev": 0.927, "hole_barrier_ev": 1.803, "r2scan_gap_at_one_k_point_ev": 1.083}, "mean_of_all_stacks": {"electron_barrier_ev": 1.19, "hole_barrier_ev": 1.541, "percent_with_a_gap": 87.5}, "stacks_in_the_mean": "8 of 10", "partly_crystallised": false, "strongest_bragg_peak_of_the_cations": 0.236, "mean_atom_of_the_channel_faces": {"bonds_to_insulator_anions": 2.0, "bonds_to_insulator_cations": 0.0, "bonds_along_the_face": 0.0, "share_with_under_four_bonds": 0.0}, "largest_force_left_ev_angstrom": 0.098, "quench_ps": 13.8, "structure_from_learned_potential": {"lattice_angstrom": [[10.88, 0.0, 0.0], [0.0, 10.88, 0.0], [0.0, 0.0, 32.533]], "sites_fractional": [["Si", 0.9642, 0.9892, 0.4174], ["Si", 0.2665, 0.2655, 0.4186], ["Si", 0.0251, 0.5251, 0.4195], ["Si", 0.2149, 0.7466, 0.4198], ["Si", 0.5265, 0.0163, 0.4233], ["Si", 0.728, 0.23, 0.4157], ["Si", 0.469, 0.4789, 0.4195], ["Si", 0.7846, 0.7705, 0.4209], ["Si", 0.1263, 0.3769, 0.3774], ["Si", 0.381, 0.1221, 0.3793], ["Si", 0.1152, 0.8849, 0.3765], ["Si", 0.3657, 0.6306, 0.3795], ["Si", 0.6181, 0.3778, 0.3777], ["Si", 0.8654, 0.1247, 0.3729], ["Si", 0.6311, 0.8731, 0.38], ["Si", 0.8811, 0.6287, 0.3767], ["Si", 0.9998, 0.2515, 0.3351], ["Si", 0.2517, 0.0018, 0.336], ["Si", 0.0019, 0.7519, 0.3337], ["Si", 0.2502, 0.5017, 0.3349], ["Si", 0.4986, 0.2495, 0.3349], ["Si", 0.7443, 0.9954, 0.3334], ["Si", 0.5002, 0.7509, 0.3373], ["Si", 0.7507, 0.5014, 0.3363], ["Si", 0.125, 0.125, 0.2926], ["Si", 0.375, 0.375, 0.2926], ["Si", 0.125, 0.625, 0.2926], ["Si", 0.375, 0.875, 0.2926], ["Si", 0.625, 0.125, 0.2926], ["Si", 0.875, 0.375, 0.2926], ["Si", 0.625, 0.625, 0.2926], ["Si", 0.875, 0.875, 0.2926], ["Si", 0.0, 0.0, 0.2508], ["Si", 0.25, 0.25, 0.2508], ["Si", 0.0, 0.5, 0.2508], ["Si", 0.25, 0.75, 0.2508], ["Si", 0.5, 0.0, 0.2508], ["Si", 0.75, 0.25, 0.2508], ["Si", 0.5, 0.5, 0.2508], ["Si", 0.75, 0.75, 0.2508], ["Si", 0.125, 0.375, 0.209], ["Si", 0.375, 0.125, 0.209], ["Si", 0.125, 0.875, 0.209], ["Si", 0.375, 0.625, 0.209], ["Si", 0.625, 0.375, 0.209], ["Si", 0.875, 0.125, 0.209], ["Si", 0.625, 0.875, 0.209], ["Si", 0.875, 0.625, 0.209], ["Si", 0.0, 0.25, 0.1672], ["Si", 0.25, 0.0, 0.1672], ["Si", 0.0, 0.75, 0.1672], ["Si", 0.25, 0.5, 0.1672], ["Si", 0.5, 0.25, 0.1672], ["Si", 0.75, 0.0, 0.1672], ["Si", 0.5, 0.75, 0.1672], ["Si", 0.75, 0.5, 0.1672], ["Si", 0.125, 0.125, 0.1254], ["Si", 0.375, 0.375, 0.1254], ["Si", 0.125, 0.625, 0.1254], ["Si", 0.375, 0.875, 0.1254], ["Si", 0.625, 0.125, 0.1254], ["Si", 0.875, 0.375, 0.1254], ["Si", 0.625, 0.625, 0.1254], ["Si", 0.875, 0.875, 0.1254], ["Si", 0.9985, 0.002, 0.0833], ["Si", 0.2546, 0.2445, 0.0808], ["Si", 0.0, 0.5007, 0.0817], ["Si", 0.2493, 0.7516, 0.0853], ["Si", 0.5004, 0.9993, 0.0827], ["Si", 0.751, 0.2468, 0.084], ["Si", 0.5003, 0.4985, 0.0846], ["Si", 0.744, 0.7573, 0.081], ["Si", 0.131, 0.3728, 0.0383], ["Si", 0.3799, 0.1157, 0.038], ["Si", 0.1342, 0.884, 0.0438], ["Si", 0.373, 0.6239, 0.0448], ["Si", 0.6222, 0.3705, 0.0442], ["Si", 0.8671, 0.118, 0.0398], ["Si", 0.6187, 0.8831, 0.0361], ["Si", 0.8698, 0.6304, 0.0404], ["Si", 0.9743, 0.2674, 0.0017], ["Si", 0.2724, 0.9729, 0.992], ["Si", 0.0237, 0.7413, 0.006], ["Si", 0.2369, 0.5287, 0.9987], ["Si", 0.5183, 0.2361, 0.9981], ["Si", 0.7169, 0.0313, 0.989], ["Si", 0.4687, 0.7622, 0.0009], ["Si", 0.7608, 0.4796, 0.0031], ["Y", 0.3333, 0.2775, 0.8199], ["Y", 0.3047, 0.2686, 0.6949], ["O", 0.3688, 0.857, 0.5423], ["O", 0.41, 0.6639, 0.6149], ["O", 0.214, 0.2751, 0.7582], ["N", 0.8817, 0.2102, 0.5374], ["O", 0.9535, 0.024, 0.6193], ["O", 0.4687, 0.3344, 0.7387], ["O", 0.123, 0.6299, 0.9929], ["O", 0.5336, 0.0125, 0.6134], ["Y", 0.742, 0.969, 0.8721], ["Y", 0.6614, 0.6405, 0.8407], ["O", 0.0978, 0.5853, 0.5924], ["Y", 0.245, 0.2528, 0.9451], ["O", 0.2748, 0.0505, 0.7029], ["O", 0.9825, 0.7616, 0.5368], ["Y", 0.9946, 0.8045, 0.837], ["O", 0.5289, 0.6836, 0.9628], ["O", 0.5131, 0.5302, 0.464], ["O", 0.8676, 0.6555, 0.6453], ["O", 0.6427, 0.3618, 0.5373], ["Y", 0.1625, 0.0721, 0.7593], ["O", 0.4734, 0.208, 0.6642], ["N", 0.6854, 0.4878, 0.798], ["O", 0.9992, 0.4651, 0.7116], ["O", 0.6111, 0.3684, 0.8916], ["O", 0.5232, 0.5377, 0.6848], ["Y", 0.6113, 0.3603, 0.6647], ["O", 0.4914, 0.6262, 0.8786], ["O", 0.7431, 0.1643, 0.8842], ["N", 0.0082, 0.1141, 0.7103], ["Y", 0.7524, 0.0262, 0.6363], ["O", 0.0525, 0.6538, 0.8804], ["O", 0.7151, 0.6705, 0.7278], ["O", 0.1084, 0.0183, 0.5326], ["N", 0.2022, 0.0429, 0.9511], ["O", 0.0199, 0.9602, 0.8824], ["Y", 0.3997, 0.1656, 0.5965], ["O", 0.9883, 0.3583, 0.6221], ["N", 0.5423, 0.974, 0.8832], ["Y", 0.4814, 0.9978, 0.8174], ["Y", 0.1873, 0.3966, 0.605], ["O", 0.3258, 0.6041, 0.7501], ["O", 0.9967, 0.2204, 0.9536], ["O", 0.991, 0.4647, 0.4643], ["O", 0.8637, 0.5283, 0.5427], ["Y", 0.4162, 0.6991, 0.4941], ["O", 0.2126, 0.2229, 0.4635], ["O", 0.0051, 0.0718, 0.4573], ["Y", 0.9929, 0.0034, 0.9463], ["O", 0.0134, 0.8039, 0.9602], ["O", 0.8815, 0.3852, 0.8703], ["N", 0.8792, 0.879, 0.4409], ["Y", 0.3514, 0.6537, 0.6804], ["N", 0.4374, 0.3062, 0.9602], ["Y", 0.1671, 0.4802, 0.7572], ["Y", 0.8611, 0.0361, 0.7532], ["O", 0.0185, 0.9428, 0.7867], ["Y", 0.1732, 0.7126, 0.9262], ["Y", 0.9977, 0.2625, 0.4831], ["Y", 0.2516, 0.7293, 0.5828], ["O", 0.7897, 0.9725, 0.9492], ["O", 0.2635, 0.8126, 0.4613], ["Y", 0.6043, 0.1839, 0.7492], ["O", 0.3815, 0.1576, 0.5293], ["O", 0.3678, 0.3717, 0.4361], ["N", 0.703, 0.0075, 0.7037], ["Y", 0.8139, 0.3664, 0.5818], ["Y", 0.0674, 0.5707, 0.5219], ["N", 0.6306, 0.1527, 0.9723], ["Y", 0.5072, 0.5284, 0.5773], ["Y", 0.4593, 0.8126, 0.9118], ["O", 0.7934, 0.2805, 0.4578], ["O", 0.38, 0.3639, 0.5807], ["O", 0.7469, 0.3712, 0.7117], ["Y", 0.6643, 0.677, 0.6612], ["N", 0.5943, 0.6714, 0.5366], ["N", 0.3132, 0.2078, 0.8854], ["Y", 0.2244, 0.014, 0.8772], ["Y", 0.3456, 0.6518, 0.8285], ["O", 0.7079, 0.8232, 0.6113], ["N", 0.3576, 0.8481, 0.9752], ["Y", 0.5279, 0.5269, 0.7519], ["Y", 0.2873, 0.0004, 0.4996], ["Y", 0.0439, 0.4856, 0.8495], ["O", 0.7349, 0.6813, 0.456], ["O", 0.8722, 0.377, 0.9914], ["Y", 0.9254, 0.9384, 0.5088], ["O", 0.6904, 0.9575, 0.8017], ["N", 0.2395, 0.4685, 0.8246], ["Y", 0.1125, 0.0145, 0.6615], ["O", 0.235, 0.4626, 0.6712], ["O", 0.501, 0.7969, 0.6918], ["Y", 0.7966, 0.3182, 0.9249], ["O", 0.7848, 0.2026, 0.7784], ["O", 0.6286, 0.1284, 0.4375], ["N", 0.2896, 0.5818, 0.5299], ["O", 0.47, 0.9639, 0.4652], ["Y", 0.4695, 0.9939, 0.6812], ["O", 0.531, 0.1981, 0.8173], ["O", 0.7055, 0.4904, 0.9568], ["O", 0.2789, 0.5248, 0.9495], ["Y", 0.835, 0.5231, 0.7504], ["Y", 0.8417, 0.696, 0.58], ["Y", 0.046, 0.5953, 0.6579], ["Y", 0.9192, 0.2882, 0.6821], ["Y", 0.0444, 0.1508, 0.577], ["O", 0.7569, 0.237, 0.6356], ["Y", 0.6969, 0.1782, 0.5107], ["O", 0.1282, 0.3471, 0.5366], ["O", 0.4888, 0.0119, 0.7498], ["Y", 0.5266, 0.1812, 0.9049], ["Y", 0.3181, 0.3487, 0.5123], ["Y", 0.7007, 0.5362, 0.4973], ["O", 0.6703, 0.4996, 0.6172], ["Y", 0.7209, 0.3078, 0.8321], ["O", 0.2843, 0.0657, 0.8136], ["O", 0.7261, 0.9808, 0.5307], ["N", 0.2091, 0.1798, 0.625], ["O", 0.1215, 0.6342, 0.436], ["Y", 0.5775, 0.8733, 0.5612], ["O", 0.5235, 0.7183, 0.7968], ["O", 0.1824, 0.755, 0.6548], ["N", 0.2831, 0.8066, 0.8738], ["Y", 0.5079, 0.492, 0.9336], ["O", 0.9998, 0.573, 0.7919], ["O", 0.8075, 0.7765, 0.8528], ["Y", 0.623, 0.8456, 0.748]]}, "structure_after_r2scan": {"lattice_angstrom": [[10.88, 0.0, 0.0], [0.0, 10.88, 0.0], [0.0, 0.0, 32.533]], "sites_fractional": [["Si", 0.9633, 0.988, 0.4172], ["Si", 0.2661, 0.2666, 0.4177], ["Si", 0.0248, 0.5245, 0.4187], ["Si", 0.2191, 0.7413, 0.4195], ["Si", 0.5262, 0.0185, 0.422], ["Si", 0.7272, 0.2317, 0.4155], ["Si", 0.4715, 0.477, 0.4191], ["Si", 0.7832, 0.7667, 0.4199], ["Si", 0.1257, 0.3766, 0.3768], ["Si", 0.3797, 0.1226, 0.3789], ["Si", 0.1172, 0.8836, 0.3776], ["Si", 0.3682, 0.629, 0.3793], ["Si", 0.6188, 0.3779, 0.377], ["Si", 0.8653, 0.125, 0.3732], ["Si", 0.6304, 0.873, 0.3801], ["Si", 0.8816, 0.6282, 0.376], ["Si", 0.999, 0.2507, 0.3347], ["Si", 0.2511, 0.0005, 0.3358], ["Si", 0.0032, 0.7522, 0.3337], ["Si", 0.2508, 0.5017, 0.3346], ["Si", 0.4985, 0.2491, 0.3346], ["Si", 0.7441, 0.9953, 0.3334], ["Si", 0.5006, 0.7513, 0.3369], ["Si", 0.7516, 0.5015, 0.3356], ["Si", 0.125, 0.125, 0.2926], ["Si", 0.375, 0.375, 0.2926], ["Si", 0.125, 0.625, 0.2926], ["Si", 0.375, 0.875, 0.2926], ["Si", 0.625, 0.125, 0.2926], ["Si", 0.875, 0.375, 0.2926], ["Si", 0.625, 0.625, 0.2926], ["Si", 0.875, 0.875, 0.2926], ["Si", 0.0, 0.0, 0.2508], ["Si", 0.25, 0.25, 0.2508], ["Si", 0.0, 0.5, 0.2508], ["Si", 0.25, 0.75, 0.2508], ["Si", 0.5, 0.0, 0.2508], ["Si", 0.75, 0.25, 0.2508], ["Si", 0.5, 0.5, 0.2508], ["Si", 0.75, 0.75, 0.2508], ["Si", 0.125, 0.375, 0.209], ["Si", 0.375, 0.125, 0.209], ["Si", 0.125, 0.875, 0.209], ["Si", 0.375, 0.625, 0.209], ["Si", 0.625, 0.375, 0.209], ["Si", 0.875, 0.125, 0.209], ["Si", 0.625, 0.875, 0.209], ["Si", 0.875, 0.625, 0.209], ["Si", 0.0, 0.25, 0.1672], ["Si", 0.25, 0.0, 0.1672], ["Si", 0.0, 0.75, 0.1672], ["Si", 0.25, 0.5, 0.1672], ["Si", 0.5, 0.25, 0.1672], ["Si", 0.75, 0.0, 0.1672], ["Si", 0.5, 0.75, 0.1672], ["Si", 0.75, 0.5, 0.1672], ["Si", 0.125, 0.125, 0.1254], ["Si", 0.375, 0.375, 0.1254], ["Si", 0.125, 0.625, 0.1254], ["Si", 0.375, 0.875, 0.1254], ["Si", 0.625, 0.125, 0.1254], ["Si", 0.875, 0.375, 0.1254], ["Si", 0.625, 0.625, 0.1254], ["Si", 0.875, 0.875, 0.1254], ["Si", 0.9992, 0.0015, 0.0832], ["Si", 0.2553, 0.244, 0.0811], ["Si", 0.0003, 0.5007, 0.082], ["Si", 0.2497, 0.7509, 0.0854], ["Si", 0.5015, 0.998, 0.0827], ["Si", 0.7513, 0.2467, 0.0841], ["Si", 0.501, 0.498, 0.0848], ["Si", 0.7447, 0.7565, 0.0813], ["Si", 0.1318, 0.3726, 0.0388], ["Si", 0.3801, 0.1151, 0.038], ["Si", 0.1352, 0.8839, 0.0436], ["Si", 0.3744, 0.6233, 0.0451], ["Si", 0.6212, 0.3692, 0.0442], ["Si", 0.8681, 0.1173, 0.0396], ["Si", 0.621, 0.8817, 0.0358], ["Si", 0.8696, 0.6294, 0.0405], ["Si", 0.9764, 0.2674, 0.0023], ["Si", 0.2732, 0.9709, 0.9921], ["Si", 0.0239, 0.7403, 0.0066], ["Si", 0.2367, 0.5285, 0.9995], ["Si", 0.5201, 0.2343, 0.998], ["Si", 0.7201, 0.0314, 0.9893], ["Si", 0.4702, 0.7605, 0.0011], ["Si", 0.7616, 0.477, 0.0037], ["Y", 0.334, 0.2737, 0.8215], ["Y", 0.3088, 0.2682, 0.6944], ["O", 0.3766, 0.8491, 0.5415], ["O", 0.4213, 0.6552, 0.6146], ["O", 0.2213, 0.2745, 0.7583], ["N", 0.8838, 0.2076, 0.5373], ["O", 0.9534, 0.0247, 0.6191], ["O", 0.4831, 0.3299, 0.7346], ["O", 0.123, 0.6295, 0.9928], ["O", 0.5343, 0.0105, 0.6131], ["Y", 0.7474, 0.9706, 0.8713], ["Y", 0.6626, 0.6442, 0.8408], ["O", 0.1107, 0.5787, 0.5892], ["Y", 0.2467, 0.2483, 0.9458], ["O", 0.2759, 0.0504, 0.7016], ["O", 0.9677, 0.7512, 0.5336], ["Y", 0.9985, 0.7999, 0.8361], ["O", 0.5302, 0.6822, 0.9626], ["O", 0.5204, 0.5234, 0.4638], ["O", 0.865, 0.6478, 0.6404], ["O", 0.6429, 0.3567, 0.5377], ["Y", 0.1673, 0.0711, 0.7585], ["O", 0.4714, 0.2042, 0.6619], ["N", 0.6882, 0.4917, 0.7988], ["O", 0.0037, 0.4697, 0.7129], ["O", 0.6128, 0.3669, 0.8918], ["O", 0.5278, 0.5364, 0.6852], ["Y", 0.6111, 0.3564, 0.6662], ["O", 0.4925, 0.6245, 0.8785], ["O", 0.7456, 0.165, 0.8835], ["N", 0.0111, 0.1165, 0.7111], ["Y", 0.7539, 0.025, 0.6368], ["O", 0.0609, 0.6542, 0.8805], ["O", 0.7202, 0.6731, 0.7273], ["O", 0.1093, 0.0016, 0.5317], ["N", 0.2039, 0.0385, 0.9507], ["O", 0.0202, 0.9579, 0.8824], ["Y", 0.3996, 0.1612, 0.5957], ["O", 0.9881, 0.377, 0.6259], ["N", 0.5486, 0.9707, 0.8831], ["Y", 0.4822, 0.9922, 0.8179], ["Y", 0.1897, 0.3891, 0.6041], ["O", 0.3328, 0.5982, 0.7499], ["O", 0.0036, 0.2211, 0.9544], ["O", 0.9851, 0.4655, 0.4634], ["O", 0.8684, 0.5165, 0.542], ["Y", 0.4295, 0.6943, 0.4932], ["O", 0.2099, 0.2258, 0.4624], ["O", 0.0014, 0.0705, 0.4576], ["Y", 0.9944, 0.0024, 0.947], ["O", 0.0131, 0.8029, 0.9606], ["O", 0.8848, 0.3841, 0.8707], ["N", 0.8769, 0.8767, 0.4394], ["Y", 0.3538, 0.6478, 0.6795], ["N", 0.4387, 0.3033, 0.96], ["Y", 0.1714, 0.4798, 0.7576], ["Y", 0.8648, 0.0376, 0.7536], ["O", 0.0218, 0.9397, 0.7859], ["Y", 0.1765, 0.7143, 0.9277], ["Y", 0.9972, 0.2625, 0.4822], ["Y", 0.2638, 0.7181, 0.5824], ["O", 0.7918, 0.9735, 0.9492], ["O", 0.2717, 0.8027, 0.4614], ["Y", 0.6071, 0.1755, 0.7515], ["O", 0.3795, 0.1515, 0.5288], ["O", 0.369, 0.3711, 0.4351], ["N", 0.7039, 0.011, 0.7048], ["Y", 0.8163, 0.3621, 0.5834], ["Y", 0.0618, 0.569, 0.5219], ["N", 0.633, 0.1514, 0.9725], ["Y", 0.5131, 0.5181, 0.5746], ["Y", 0.4626, 0.8117, 0.9119], ["O", 0.7902, 0.2845, 0.458], ["O", 0.3816, 0.3569, 0.5808], ["O", 0.7521, 0.3815, 0.7114], ["Y", 0.6661, 0.672, 0.6602], ["N", 0.617, 0.6662, 0.5383], ["N", 0.3144, 0.2042, 0.8859], ["Y", 0.2226, 0.0121, 0.8772], ["Y", 0.3491, 0.6503, 0.8292], ["O", 0.7057, 0.8236, 0.6129], ["N", 0.3599, 0.8474, 0.9754], ["Y", 0.5333, 0.5238, 0.7513], ["Y", 0.2912, 0.9912, 0.4995], ["Y", 0.0468, 0.4863, 0.8503], ["O", 0.7333, 0.6749, 0.4546], ["O", 0.8738, 0.3761, 0.9913], ["Y", 0.9212, 0.9309, 0.5074], ["O", 0.6905, 0.9652, 0.8005], ["N", 0.2422, 0.4675, 0.8249], ["Y", 0.1109, 0.0185, 0.6612], ["O", 0.2417, 0.4555, 0.6703], ["O", 0.503, 0.7961, 0.6917], ["Y", 0.7972, 0.317, 0.9252], ["O", 0.7899, 0.2062, 0.7785], ["O", 0.6283, 0.1296, 0.4368], ["N", 0.3103, 0.5722, 0.5293], ["O", 0.4702, 0.9651, 0.464], ["Y", 0.4701, 0.9931, 0.6811], ["O", 0.5311, 0.1972, 0.818], ["O", 0.7051, 0.4876, 0.9574], ["O", 0.2789, 0.5233, 0.9504], ["Y", 0.8392, 0.5277, 0.7511], ["Y", 0.8208, 0.689, 0.5754], ["Y", 0.042, 0.5845, 0.6538], ["Y", 0.9193, 0.2928, 0.6837], ["Y", 0.0483, 0.1383, 0.5738], ["O", 0.7612, 0.2357, 0.6374], ["Y", 0.6989, 0.1757, 0.511], ["O", 0.1295, 0.3417, 0.5361], ["O", 0.4854, 0.0079, 0.7501], ["Y", 0.53, 0.1795, 0.9046], ["Y", 0.3198, 0.3458, 0.5119], ["Y", 0.7118, 0.5238, 0.4946], ["O", 0.67, 0.4914, 0.6171], ["Y", 0.7236, 0.3113, 0.8324], ["O", 0.2849, 0.0641, 0.814], ["O", 0.7267, 0.9774, 0.5312], ["N", 0.2056, 0.1756, 0.623], ["O", 0.123, 0.6312, 0.4356], ["Y", 0.5794, 0.8711, 0.5623], ["O", 0.5254, 0.7245, 0.7978], ["O", 0.1879, 0.7429, 0.6523], ["N", 0.2882, 0.8078, 0.8737], ["Y", 0.5086, 0.4905, 0.9343], ["O", 0.0035, 0.5799, 0.7937], ["O", 0.8104, 0.7783, 0.8506], ["Y", 0.624, 0.8449, 0.747]]}, "definitions": "The barrier for holes is the channel's valence edge less the insulator's, and that for electrons is the insulator's conduction edge less the channel's. By our own rule, the glass's valence edge passes over one filled level for every 20 anions, which in oxides usually puts it 0.2 to 0.7 eV under the highest, and with nitrogen can put it further. Its conduction edge passes over up to as many empty levels that are spread over fewer than ten atoms.", "run_times": ["r²SCAN and HSE06 on the channel's crystal in our DFT code (8 atoms): 26 s on 16 vCPUs (Intel Xeon).", "melt, quench and vibrations of the glass with PET-MAD, 6 runs (97 atoms): 2,168 to 2,797 s each on 4 vCPUs (AMD EPYC).", "r²SCAN relaxation of the glass in our DFT code, 6 runs (97 atoms): 116 to 589 s each on 16 vCPUs (AMD EPYC, Intel Xeon).", "levels of the glass in our DFT code, once with HSE06 and twice with dielectric-dependent PBE0, 6 runs (97 atoms): 223 to 347 s each on 16 vCPUs (AMD EPYC).", "melt and quench of the insulator on the channel with PET-MAD, 10 runs (216 atoms): 533 to 1,478 s each on 16 vCPUs (AMD EPYC, Intel Xeon).", "r²SCAN relaxation of the stack in our DFT code, 10 runs (216 atoms): 101 to 338 s each on 16 vCPUs (AMD EPYC, Intel Xeon)."]}